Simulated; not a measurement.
{"formula": "LiPbF3", "space_group": "R3c", "property": "band gap", "method": {"name": "HSE06, without phonons or spin–orbit coupling, but for the values that name the coupling", "program": "dft", "known_error": "In our tests on ten halides of Tl or Pb, HSE06 without spin–orbit coupling missed the measured gap by 0.3 eV on average, either way."}, "notes": ["The change that spin–orbit coupling makes to the gap is from HSE06 made self-consistent with it.", "In our tests on five halides of Tl or Pb, HSE06's gap with the coupling was 0.4 to 1.0 eV narrower than the measured one.", "Coordinates of k are in the reciprocal axes of the conventional cell."], "values": {"band_gap_eV": 5.67, "gap_type": "direct", "valence_top_at": "zone-boundary point k = (0, 0.5, 1)", "conduction_bottom_at": "zone-boundary point k = (0, 0.5, 1)", "least_direct_gap_eV": 5.67, "band_gap_with_spin_orbit_eV": 5.3, "least_direct_gap_with_spin_orbit_eV": 5.3}, "structure": {"cell": {"a": 5.564, "c": 13.733}, "sites": [["Li", "6a", 0, 0, 0], ["Pb", "6a", 0, 0, 0.2305], ["F", "18b", 0.0104, 0.4652, 0.2617]], "relaxed_in": "r²SCAN", "starting_structure": "a calculated one, made by putting other elements into a structure from the Materials Project or the Crystallography Open Database and relaxing it with the learned potential PET-OMat"}, "ground_state": {"method": "r²SCAN", "program": "dft", "energy_above_hull_meV_per_atom": 10, "band_gap_eV": 4.85, "band_gap_with_spin_orbit_eV": 4.47, "magnetic_order": "none"}, "run_times": {"this_property": ["HSE06 single point with band energies, 2 runs (10 atoms): 11 s (50 k-points, bands at 2 k-points) and 13 s (3×3×3 k-mesh, bands at 3 k-points) on 16 vCPUs.", "HSE06+SOC single point with band energies (10 atoms, 3×3×3 k-mesh, bands at 3 k-points): 59 s on 16 vCPUs (AMD EPYC).", "Together these used 22 vCPU-minutes."]}}